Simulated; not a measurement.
{"conductor": "RhSi (MnP type)", "space_group": "Pnma (62)", "shape": "a free-standing wire along [100]", "atoms_in_the_bare_cut's_repeat": "Rh10Si10", "nominal_diameter_nm_at_r²SCAN's_lattice": 0.79, "series": ["The wires of RhSi (MnP type) along [100]", "Conductors' bare wires of about 0.8 nm in diameter"], "about": "The ballistic conductance counts the channels that are open along the current, with the atoms at rest. It's the most that this perfect periodic structure could pass, with ideal contacts, and isn't a resistivity: a real line conducts far less once it's longer than a mean free path, and roughness can scatter its surface's states most.", "method": "Plane-wave PAW DFT in VASP, in r²SCAN, PBEsol, RPBE and PBEsol+SOC, at 450 eV, with the datasets Si and Rh_pv, about 11 Å of vacuum and no dipole correction. The structure is r²SCAN's, and in PBEsol and RPBE it's scaled evenly to that method's own bulk volume, without being relaxed again. PBEsol+SOC adds spin–orbit coupling to PBEsol's converged potential, without further self-consistency. The self-consistent run, which gives the work function, has a Gaussian smearing of 0.06 eV, and k-points that span 60 Å or more. In its fixed potential we took the bands and their slopes at 36 k-points in r²SCAN, on a mesh that is 3 times as fine near the Fermi level. Our own script then continued each level linearly across its cell of that mesh, found the chemical potential at 300 K, and averaged the number of open channels over the electrons' energies. The bulk's values are calculated likewise, along the same direction. The nominal diameter and cross-section are those of a cylinder that holds the conductor's atoms at the bulk's mean volume for an atom. The excess energy is at 0 K, over as much of the bulk crystal as its atoms make. 1 fΩ m² is 10⁻¹⁵ Ω m², and one quantum is 77.5 µS.", "structure_found_by": "Of the round cuts of about this diameter through the crystal, we took the one that breaks the fewest bonds for its girth and keeps near the formula, by a count of bonds and not by DFT. It keeps r²SCAN's bulk lattice along its axis, in the shortest repeat. PBEsol relaxed all its atoms, both as cut and from a shaken start with no symmetry. The shaken one ended no lower, to within 7 meV, so r²SCAN then relaxed the other. Longer repeats and other packings weren't searched, so it needn't be the lowest form, and a real wire might reconstruct or break up. r²SCAN's relaxation has 0.1 eV of smearing, and k-points that span 80 Å or more. With those it also tried a start with parallel moments and one with mixed signs. No moment of 0.1 μB stayed that lowers the cell by 3 meV, so the final runs start with no spin. r²SCAN was also searched again with its final run's settings, from parallel and mixed moments, and the lowest settled state is taken if it's over 3 meV lower, in that method alone and with no further relaxation.", "tests": "Our sums gave free electrons' exact conductance within 1% in one, two and three dimensions, but they can miscount at a node or a small gap, usually upwards, unless the mesh there is very fine. Several metals' bulk conductances are within about 1% of those that a second code, our DFT code, gave by another method, and CoSi's and CuAl2's within 3%. A finer mesh moved most tested bulks' by at most about 1%. In six wires, of Cu, Ru, Mo, NiAl, CoSi and NbAs, a cutoff of 600 eV, 5 Å more vacuum or denser k-points in the self-consistent run moved r²SCAN's conductance by at most 1.3%, its excess energy by 0.2% and its work function by 0.09 eV (2%). Two other settings matter more. ", "lab_check": "The conductance hasn't been checked against measurements. The work functions missed our check, on 24 clean faces of ten elements, in films of 1.5 nm or more, against Derry, Kern and Worth's recommended values (as arXiv:1902.07811 quotes them). On average r²SCAN's were 0.28 eV (5.9%) off, PBEsol's 0.20 eV (4.2%) and RPBE's 0.41 eV (8.7%), mostly too low, where our mark was 5%. Their changes between faces were 38 to 43% off, against a mark of 35%, though about 89% had the right sign.", "doubts": ["Some of these results are doubtful; see the notes after them."], "results": {"r²SCAN": {"ballistic_conductance_along": {"[100]": {"in_quanta_of_2e2_over_h": 0.122, "per_area_of_the_cross_section_per_fOhm_m2": 0.0192, "the_bulk's_per_fOhm_m2": 0.117, "over_the_bulk's": 0.164, "quanta_with_the_chemical_potential_shifted_by_eV": {"-0.2": 1.89, "-0.1": 1.51, "+0.1": 1.28, "+0.2": 2.26}, "conductivity_over_the_bulk's_if_all_states_had_one_lifetime": 0.0943}}, "gap_eV": 0.18, "density_of_states_at_the_chemical_potential_per_eV_and_atom_of_the_conductor": 0.0875, "the_bulk's_density_of_states": 0.266, "work_function_eV": 4.64, "excess_energy_eV_per_atom": 0.903, "excess_energy_per_nominal_surface_J_m2": 2.1, "another_state_of_the_spins": {"from": "larger starting moments", "the_cell's_energy_over_the_state_above_eV": 0.004, "moments_muB": {"least": -0.05, "most": 0.13, "sum": 0.24}}}, "PBEsol": {"lengths_scaled_by": 0.9957, "ballistic_conductance_along": {"[100]": {"in_quanta_of_2e2_over_h": 0.191, "per_area_of_the_cross_section_per_fOhm_m2": 0.0303, "the_bulk's_per_fOhm_m2": 0.119, "over_the_bulk's": 0.253, "quanta_with_the_chemical_potential_shifted_by_eV": {"-0.2": 1.75, "-0.1": 2.12, "+0.1": 1.56, "+0.2": 2.1}, "conductivity_over_the_bulk's_if_all_states_had_one_lifetime": 0.191}}, "gap_eV": 0.17, "density_of_states_at_the_chemical_potential_per_eV_and_atom_of_the_conductor": 0.114, "the_bulk's_density_of_states": 0.284, "work_function_eV": 4.71, "excess_energy_eV_per_atom": 0.958, "excess_energy_per_nominal_surface_J_m2": 2.24}, "RPBE": {"lengths_scaled_by": 1.0105, "ballistic_conductance_along": {"[100]": {"in_quanta_of_2e2_over_h": 0.185, "per_area_of_the_cross_section_per_fOhm_m2": 0.0284, "the_bulk's_per_fOhm_m2": 0.116, "over_the_bulk's": 0.246, "quanta_with_the_chemical_potential_shifted_by_eV": {"-0.2": 1.61, "-0.1": 1.86, "+0.1": 1.47, "+0.2": 1.92}, "conductivity_over_the_bulk's_if_all_states_had_one_lifetime": 0.169}}, "gap_eV": 0.16, "density_of_states_at_the_chemical_potential_per_eV_and_atom_of_the_conductor": 0.127, "the_bulk's_density_of_states": 0.3, "work_function_eV": 4.5, "excess_energy_eV_per_atom": 0.743, "excess_energy_per_nominal_surface_J_m2": 1.69}, "PBEsol+SOC": {"lengths_scaled_by": 0.9957, "ballistic_conductance_along": {"[100]": {"in_quanta_of_2e2_over_h": 0.225, "per_area_of_the_cross_section_per_fOhm_m2": 0.0356, "the_bulk's_per_fOhm_m2": 0.118, "over_the_bulk's": 0.302, "quanta_with_the_chemical_potential_shifted_by_eV": {"-0.2": 1.65, "-0.1": 1.55, "+0.1": 1.63, "+0.2": 2.0}, "conductivity_over_the_bulk's_if_all_states_had_one_lifetime": 0.179}}, "gap_eV": 0.14, "density_of_states_at_the_chemical_potential_per_eV_and_atom_of_the_conductor": 0.146, "the_bulk's_density_of_states": 0.286}}, "agreement_on_the_conductance_per_area": {"[100]": {"range_across_methods_as_percent_of_their_mean": 58, "it_is": "below the bulk's in every method"}}, "inside_the_wire": {"about": "In r²SCAN.", "a_bond_joins_atoms_of_the_ideal_cut_within_A": 2.89, "percent_of_the_bulk's_bonds_lost": 26, "mean_change_in_a_bond's_length_percent": -0.8, "widest_distance_across_between_nuclei_A": 6.5, "percent_of_atoms_that_lost_a_bond": 75}, "structure_in_r²SCAN": {"repeat_A": [[5.5466, 0.0, 0.0]], "currents'_directions": {"[100]": [1.0, 0.0, 0.0]}, "atoms_A": [["Rh", 0.128, 4.808, 8.644], ["Si", 3.961, 4.904, 6.959], ["Si", 1.531, 2.957, 7.961], ["Rh", 2.877, 4.765, 9.421], ["Si", 1.531, 6.726, 8.177], ["Rh", -0.11, 3.091, 6.306], ["Si", 4.508, 3.206, 10.174], ["Rh", 2.69, 3.216, 6.025], ["Rh", 0.02, 1.523, 9.018], ["Si", 3.831, 1.786, 7.532], ["Rh", -0.11, 6.781, 6.518], ["Rh", 2.751, 1.844, 9.597], ["Si", 1.207, 6.007, 10.745], ["Si", 4.508, 6.227, 10.346], ["Rh", 2.69, 6.688, 6.224], ["Si", 1.067, 4.977, 5.701], ["Rh", 0.02, 8.031, 9.39], ["Si", 3.831, 7.938, 7.883], ["Rh", 2.751, 7.646, 9.928], ["Si", 1.206, 3.379, 10.595]]}, "notes_on_the_results": {"doubts": ["An atom moved by 1.6 Å from the ideal cut, so this has partly rebuilt itself, and may no longer have the named faces or the crystal's packing.", "In r²SCAN, PBEsol, RPBE and PBEsol+SOC it has a gap, so only thermal carriers conduct, and their number is very unsure, as these functionals usually underestimate gaps. The work function is then counted from within that gap.", "In r²SCAN two starts ended in different states of the spins. "]}, "run_times": ["r²SCAN relaxation of a bulk crystal, in VASP, 2 runs (8 atoms): 137 to 360 s each on 16 vCPUs (AMD EPYC).", "r²SCAN bands of a bulk crystal, in VASP (8 atoms): 3,902 s on 32 vCPUs (AMD EPYC).", "PBEsol relaxation of a bulk crystal, in VASP, 2 runs (8 atoms): 53 to 428 s each on 16 vCPUs (AMD EPYC).", "PBEsol bands of a bulk crystal, in VASP (8 atoms): 1,360 s on 32 vCPUs (Intel Xeon).", "RPBE relaxation of a bulk crystal, in VASP, 2 runs (8 atoms): 86 to 319 s each on 16 vCPUs (AMD EPYC).", "RPBE bands of a bulk crystal, in VASP (8 atoms): 1,220 s on 32 vCPUs (AMD EPYC).", "PBEsol bands with spin–orbit coupling of a bulk crystal, in VASP (8 atoms): 7,324 s on 32 vCPUs (Intel Xeon).", "PBEsol relaxation of a wire, in VASP, which ended unfinished, 4 runs (20 atoms): 785 to 1,051 s each on 32 vCPUs (AMD EPYC, Intel Xeon).", "PBEsol relaxation of a wire, in VASP, 2 runs (20 atoms): 160 to 346 s each on 32 vCPUs (AMD EPYC).", "r²SCAN relaxation of a wire, in VASP (20 atoms): 2,339 s on 32 vCPUs (Intel Xeon).", "r²SCAN single point of a wire, in VASP, 4 runs (20 atoms): 504 to 1,126 s each on 32 vCPUs (AMD EPYC).", "r²SCAN bands of a wire, in VASP (20 atoms): 770 s on 32 vCPUs (AMD EPYC).", "r²SCAN single point of a bulk crystal, in VASP (8 atoms): 361 s on 16 vCPUs (AMD EPYC).", "PBEsol bands of a wire, in VASP (20 atoms): 494 s on 32 vCPUs (Intel Xeon).", "PBEsol single point of a bulk crystal, in VASP (8 atoms): 121 s on 16 vCPUs (Intel Xeon).", "RPBE bands of a wire, in VASP (20 atoms): 474 s on 32 vCPUs (AMD EPYC).", "RPBE single point of a bulk crystal, in VASP (8 atoms): 120 s on 16 vCPUs (Intel Xeon).", "PBEsol bands with spin–orbit coupling of a wire, in VASP (20 atoms): 2,553 s on 32 vCPUs (AMD EPYC)."]}